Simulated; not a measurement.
{"series": "tmm* + O* → CH2C(CH)CH2* + OH* (tmm is trimethylenemethane, C4H6), on the clean faces of conductors", "what_changes": "the face", "about": "These values are gathered from the members' own records, and the series may have further members that aren't given here. A pair of members is compared in the methods that have both. The methods disagree on it if two put it in opposite orders, each by more than any stated margin, and it's otherwise too close to tell if one is within that margin. Signs are counted likewise. A percentage is null where the mean size is within the margin. Agreement between methods doesn't show that they're right.", "quantities": [{"quantity": "the reaction's energy, in eV", "methods_and_checks": ["Plane-wave PAW DFT. rev-vdW-DF2 made the structures and vibrations, from starts that learned potentials proposed, and r²SCAN+rVV10, optB88-vdW and RPBE are single points on those structures. optB88-vdW is close kin to rev-vdW-DF2, so their agreement shows little, and RPBE has no dispersion, so it binds large fragments too weakly. A star marks what is adsorbed. Each fragment is alone in its cell on a clean face, where a film that grows is crowded and rough. Energies are electronic, with no zero-point energy unless they say so. Against 9 binding energies of H, O and small molecules on Ru, Rh and Ir, derived from measurements, the mean absolute error was 0.33 eV (29% of the mean size) in rev-vdW-DF2, 0.49 (43%) in r²SCAN+rVV10, 0.33 (29%) in optB88-vdW and 0.29 (25%) in RPBE. In rev-vdW-DF2, all of them were too strong. RPBE's error is mostly that of NH₃ and two alkanes, which it binds too weakly or not at all. In rev-vdW-DF2, 7 differences between them of over 0.2 eV (0.61 on average) were 25% off, and 100% had the right sign. So rev-vdW-DF2 missed our pass mark (0.2 eV and 25%, with differences under 50% off and 85% right in sign). Trends between faces are barely tested. No measured case had a halogen, a precursor or a large ligand, or was on Mo or a compound."], "members": [{"member": "Mo(111)", "rev-vdW-DF2": 0.62, "r²SCAN+rVV10": 0.6, "optB88-vdW": 0.68, "RPBE": 0.52}, {"member": "Ru(0001)", "rev-vdW-DF2": 0.93, "r²SCAN+rVV10": 0.95, "optB88-vdW": 1.04, "RPBE": 0.99}, {"member": "Ru(10-11)", "rev-vdW-DF2": 0.46, "r²SCAN+rVV10": 0.4, "optB88-vdW": 0.51, "RPBE": 0.55}, {"member": "Ru(10-15)", "rev-vdW-DF2": 0.08, "r²SCAN+rVV10": 0.01, "optB88-vdW": 0.25, "RPBE": 0.27}], "agreement": {"margin": 0.05, "all methods but RPBE": {"on_each_member's_sign": {"agree": 3, "disagree": 0, "too_close_to_tell": 1}, "on_each_pair's_order": {"agree": 6, "disagree": 0}}, "all methods": {"on_each_member's_sign": {"agree": 3, "disagree": 0, "too_close_to_tell": 1}, "on_each_pair's_order": {"agree": 5, "disagree": 0, "too_close_to_tell": 1}}, "r²SCAN+rVV10 against rev-vdW-DF2": {"on_each_member's_sign": {"agree": 3, "disagree": 0, "too_close_to_tell": 1}, "on_each_pair's_order": {"agree": 6, "disagree": 0}, "mean_difference": -0.0325, "mean_absolute_difference_as_percent_of_the_mean_size": 8.1, "mean_absolute_difference_in_changes_between_members_as_percent_of_their_mean_size": 11.4}, "optB88-vdW against rev-vdW-DF2": {"on_each_member's_sign": {"agree": 4, "disagree": 0}, "on_each_pair's_order": {"agree": 6, "disagree": 0}, "mean_difference": 0.0975, "mean_absolute_difference_as_percent_of_the_mean_size": 18.7, "mean_absolute_difference_in_changes_between_members_as_percent_of_their_mean_size": 15.1}, "RPBE against rev-vdW-DF2": {"on_each_member's_sign": {"agree": 4, "disagree": 0}, "on_each_pair's_order": {"agree": 5, "disagree": 0, "too_close_to_tell": 1}, "mean_difference": 0.06, "mean_absolute_difference_as_percent_of_the_mean_size": 21.1, "mean_absolute_difference_in_changes_between_members_as_percent_of_their_mean_size": 33.2}}}, {"quantity": "the barrier, as the rise from the reactants to the highest of them, the top and the products, in eV", "methods_and_checks": ["Plane-wave PAW DFT. rev-vdW-DF2 made the structures and vibrations, from starts that learned potentials proposed, and r²SCAN+rVV10, optB88-vdW and RPBE are single points on those structures. optB88-vdW is close kin to rev-vdW-DF2, so their agreement shows little, and RPBE has no dispersion, so it binds large fragments too weakly. A star marks what is adsorbed. Each fragment is alone in its cell on a clean face, where a film that grows is crowded and rough. Energies are electronic, with no zero-point energy unless they say so. Against 15 barriers of small molecules on Ru, Rh, Ir and NiAl, derived from measurements (three are those of functionals that match molecular beams, one of them RPBE), the mean absolute error was 0.41 eV (46% of the mean size) in rev-vdW-DF2, 0.50 (55%) in r²SCAN+rVV10, 0.35 (39%) in optB88-vdW and 0.16 (18%) in RPBE. On average rev-vdW-DF2 put the 7 from the gas 0.56 eV (77%) too low, the 5 splittings on the surface 0.29 eV (31%) too low and the 3 recombinations 0.28 eV (22%) too high. In rev-vdW-DF2, 29 differences between them of over 0.2 eV (0.87 on average) were 58% off, and 86% had the right sign. So rev-vdW-DF2 missed our pass mark (0.2 eV and 25%, with differences under 50% off and 85% right in sign). RPBE met it. Trends between faces are barely tested. No measured case had a halogen, a precursor or a large ligand, or was on Mo or a silicide."], "members": [{"member": "Mo(111)", "rev-vdW-DF2": 1.15, "r²SCAN+rVV10": 1.18, "optB88-vdW": 1.26, "RPBE": 1.14}, {"member": "Ru(0001)", "rev-vdW-DF2": 1.88, "r²SCAN+rVV10": 1.96, "optB88-vdW": 2.02, "RPBE": 1.97}, {"member": "Ru(10-11)", "rev-vdW-DF2": 1.45, "r²SCAN+rVV10": 1.5, "optB88-vdW": 1.5, "RPBE": 1.46}, {"member": "Ru(10-15)", "rev-vdW-DF2": 1.63, "r²SCAN+rVV10": 1.69, "optB88-vdW": 1.76, "RPBE": 1.96}], "agreement": {"margin": 0.05, "all methods but RPBE": {"on_each_member's_sign": {"agree": 4, "disagree": 0}, "on_each_pair's_order": {"agree": 6, "disagree": 0}}, "all methods": {"on_each_member's_sign": {"agree": 4, "disagree": 0}, "on_each_pair's_order": {"agree": 5, "disagree": 0, "too_close_to_tell": 1}}, "r²SCAN+rVV10 against rev-vdW-DF2": {"on_each_member's_sign": {"agree": 4, "disagree": 0}, "on_each_pair's_order": {"agree": 6, "disagree": 0}, "mean_difference": 0.055, "mean_absolute_difference_as_percent_of_the_mean_size": 3.6, "mean_absolute_difference_in_changes_between_members_as_percent_of_their_mean_size": 6.8}, "optB88-vdW against rev-vdW-DF2": {"on_each_member's_sign": {"agree": 4, "disagree": 0}, "on_each_pair's_order": {"agree": 6, "disagree": 0}, "mean_difference": 0.108, "mean_absolute_difference_as_percent_of_the_mean_size": 7.0, "mean_absolute_difference_in_changes_between_members_as_percent_of_their_mean_size": 12.2}, "RPBE against rev-vdW-DF2": {"on_each_member's_sign": {"agree": 4, "disagree": 0}, "on_each_pair's_order": {"agree": 5, "disagree": 0, "too_close_to_tell": 1}, "mean_difference": 0.105, "mean_absolute_difference_as_percent_of_the_mean_size": 7.2, "mean_absolute_difference_in_changes_between_members_as_percent_of_their_mean_size": 46.4}}}]}